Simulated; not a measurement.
{"formula": "Ba(OH)Cl", "space_group": "Pnma", "property": "elastic stiffness", "method": {"name": "r²SCAN, from the stresses under strains of about 1% with the atoms relaxed, at 0 K", "program": "dft", "known_error": "In our tests of r²SCAN on semiconductors and insulators without moments, the bulk modulus was typically 6% from the measured one (167 crystals), and the shear modulus 4%, mostly too high (57)."}, "notes": ["The constants are the independent ones, in Voigt's notation, with x along a and y in the plane of a and b.", "The first three moduli are a polycrystal's, as Hill's means of Reuss's and Voigt's bounds, and they give the sound speeds and the Debye temperature. The hydrostatic bulk modulus is a single crystal's, in the limit of zero pressure. The minimum conductivity is Cahill's estimate of what vibrations alone would carry in the same solid fully disordered, at high temperature, and isn't the crystal's.", "An elastically stable crystal can still have unstable vibrations.", "The remaining notes are on the crystal's structure and ground state.", "The gap in r²SCAN is typically 20 to 30% too narrow, by our tests."], "caution": "Some of these results are doubtful; see the notes after them.", "structure": {"cell": {"a": 7.398, "b": 4.709, "c": 8.342}, "sites": [["Ba", "4c", 0.1886, 0.25, 0.1102], ["O", "4c", 0.3369, 0.25, 0.4281], ["H", "4c", 0.2106, 0.25, 0.4577], ["Cl", "4c", 0.493, 0.25, 0.8303]], "relaxed_in": "r²SCAN", "starting_structure": "a calculated one from the Materials Project"}, "values": {"bulk_modulus_GPa": 41.6, "shear_modulus_GPa": 13.4, "young_modulus_GPa": 36.3, "poisson_ratio": 0.35, "elastically_stable": true, "elastic_constants_GPa": {"C11": 77.8, "C12": 28.5, "C13": 27.0, "C22": 66.1, "C23": 49.1, "C33": 44.6, "C44": 22.1, "C55": 24.8, "C66": 16.7}, "density_g_per_cm3": 4.34, "hydrostatic_bulk_modulus_GPa": 39.0, "bulk_modulus_bounds_GPa": [39.0, 44.2], "shear_modulus_bounds_GPa": [8.5, 18.3], "universal_anisotropy_index": 5.9, "bulk_over_shear_modulus": 3.1, "young_moduli_along_x_y_z_GPa": [61.3, 12.0, 7.6], "linear_compressibilities_along_x_y_z_per_TPa": [6.27, -7.74, 27.1], "longitudinal_sound_speed_km_per_s": 3.7, "transverse_sound_speed_km_per_s": 1.76, "mean_sound_speed_km_per_s": 1.98, "debye_temperature_K": 224, "minimum_lattice_thermal_conductivity_W_per_m_K": 0.58}, "ground_state": {"method": "r²SCAN", "program": "dft", "energy_above_hull_meV_per_atom": 0, "magnetic_order": "none"}, "notes_on_the_results": {"notes": ["The crystal is so anisotropic that its polycrystal's shear modulus, and what follows from that, is only a rough guide."]}, "run_times": {"this_property": ["r²SCAN relaxation in a fixed cell for the elastic constants, 7 runs (16 atoms, 72 k-points): from 7 s (1 step) to 19 s (4 steps) on 16 vCPUs (AMD EPYC), summing to 93 s."]}}